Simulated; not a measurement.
{"formula": "La6PtGa2", "space_group": "P-62m", "property": "Bader charges", "method": {"name": "r²SCAN, with Bader's analysis of the density", "program": "our DFT code", "known_error": "In our tests on over 100 crystals, our DFT code's and VASP's mean charges of an element differed by 0.01 e in the median, and by about 0.3 e at most, in perchlorates, where our DFT code's match a calculation with all the electrons."}, "notes": ["Sites are numbered by element in the order of the structure's list, and are given only where an element's atoms differ by 0.05 e or more.", "A Bader charge is not an oxidation state: in a salt it's usually smaller, and in an alloy it also counts how the atoms share the space.", "Our own script averages the atoms' charges, and gives any maximum of the density on a bond between two like atoms of a non-metal or metalloid to those atoms.", "Electrons between the atoms, as in an electride, count as an atom's unless the density has a maximum there.", "The values leave out spin–orbit coupling."], "structure": {"cell": {"a": 8.167, "c": 4.614}, "sites": [["La", "3f", 0.4248, 0, 0], ["La", "3g", 0.7512, 0, 0.5], ["Pt", "1a", 0, 0, 0], ["Ga", "2d", "1/3", "2/3", 0.5]], "relaxed_in": "r²SCAN", "starting_structure": "a calculated one from the Alexandria database"}, "values": {"mean_charges_e": {"La": 0.98, "Pt": -2.31, "Ga": -1.79}, "charges_of_unlike_sites_e": {"La1": 1.06, "La2": 0.91}, "mean_basin_volumes_Å3": {"La": 27.3, "Pt": 35.2, "Ga": 33.8}}, "ground_state": {"method": "r²SCAN", "program": "our DFT code", "energy_above_hull_meV_per_atom": 31, "magnetic_order": "none"}, "run_times": {"this_property": ["Our DFT code, r²SCAN single point with Bader charges (9 atoms, 396 k-points): 29 s on 4 vCPUs (AMD EPYC)."]}}